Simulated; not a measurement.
{"formula": "KMnO4", "space_group": "Pnma", "property": "phonon spectrum", "method": {"name": "harmonic phonons by finite displacements in r²SCAN", "program": "Our DFT code for the forces and phonopy 4.13 for the interpolation, with our own scripts for the force constants and sums", "known_error": "In our tests of r²SCAN, 11 of 136 crystals with a measured structure had an imaginary mode, and in 7 crystals whose lowest mode was at 20i to 73i cm⁻¹, VASP's lay within 9 cm⁻¹ of it."}, "notes": ["The force constants are from frozen waves at 8 distinct wavevectors, on a superlattice that is at least 11 Å across.", "The LO–TO splitting is from Born charges and ε∞ found by perturbation theory in our DFT code with r²SCAN.", "The optical frequencies at Γ are without the shift of the longitudinal modes.", "The zone's boundary is listed only where a wave doubles the cell.", "The dispersion's lines are in the reciprocal axes of the conventional cell, and run from Γ up to the wave that doubles the primitive cell. A point with * is interpolated, which is least sure for the lowest branches, and can make a real mode imaginary. At ζ = 0 the longitudinal modes have their shift for that direction.", "A negative frequency is an imaginary one.", "Wavevectors q are in the reciprocal axes of the conventional cell.", "The remaining notes are on the crystal's structure and ground state.", "The gap in r²SCAN is typically 20 to 30% too narrow, by our tests."], "caution": "Some of these results are doubtful; see the notes after them.", "structure": {"cell": {"a": 9.041, "b": 5.645, "c": 7.362}, "sites": [["K", "4c", 0.1817, 0.25, 0.1571], ["Mn", "4c", 0.0625, 0.25, 0.6925], ["O", "4c", 0.1869, 0.25, 0.5394], ["O", "4c", 0.4025, 0.25, 0.8973], ["O", "8d", 0.081, 0.0192, 0.8164]], "relaxed_in": "r²SCAN", "starting_structure": "a measured one from the Crystallography Open Database"}, "values": {"has_imaginary_modes": true, "most_imaginary_frequency_cm-1": -22, "most_imaginary_at": "Γ", "highest_frequency_cm-1": 1033, "optical_frequencies_at_gamma_cm-1": [-22, 30, 31, 38, 45, 53, 54, 58, 63, 69, 71, 73, 78, 78, 80, 87, 89, 96, 105, 110, 112, 112, 113, 118, 119, 121, 122, 127, 129, 137, 142, 150, 152, 375, 377, 377, 380, 380, 382, 382, 387, 414, 417, 419, 424, 426, 428, 428, 431, 432, 433, 436, 438, 938, 939, 939, 940, 962, 963, 976, 978, 978, 979, 986, 990, 995, 999, 1015, 1028], "highest_longitudinal_frequency_at_gamma_cm-1": 1033, "frequencies_at_zone_boundary_cm-1": {"q = (1/2, 0, 0)": [5, 5, 27, 27, 37, 37, 49, 49, 53, 53, 58, 58, 68, 68, 74, 74, 85, 85, 85, 85, 97, 97, 103, 103, 110, 110, 121, 121, 126, 126, 129, 129, 136, 136, 170, 170, 376, 376, 378, 378, 380, 380, 385, 385, 415, 415, 422, 422, 426, 426, 430, 430, 433, 433, 437, 437, 938, 938, 940, 940, 962, 962, 977, 977, 979, 979, 989, 989, 1004, 1004, 1032, 1032], "q = (1/2, 0, 1/2)": [14, 14, 28, 28, 44, 44, 54, 54, 56, 56, 70, 70, 71, 71, 74, 74, 89, 89, 91, 91, 93, 93, 94, 94, 111, 111, 124, 124, 129, 129, 129, 129, 145, 145, 146, 146, 376, 376, 378, 378, 378, 378, 386, 386, 418, 418, 422, 422, 427, 427, 427, 427, 436, 436, 436, 436, 939, 939, 940, 940, 965, 965, 975, 975, 985, 985, 991, 991, 1002, 1002, 1027, 1027], "q = (0, 0, 1/2)": [16, 16, 34, 34, 36, 36, 43, 43, 62, 62, 64, 64, 79, 79, 80, 80, 84, 84, 88, 88, 93, 93, 95, 95, 112, 112, 125, 125, 129, 129, 129, 129, 144, 144, 149, 149, 375, 375, 378, 378, 380, 380, 386, 386, 418, 418, 421, 421, 427, 427, 428, 428, 434, 434, 436, 436, 939, 939, 940, 940, 965, 965, 975, 975, 983, 983, 988, 988, 1014, 1014, 1020, 1020], "q = (0, 1/2, 1/2)": [20, 20, 32, 32, 53, 53, 65, 65, 66, 66, 70, 70, 76, 76, 86, 86, 94, 94, 95, 95, 95, 95, 99, 99, 112, 112, 117, 117, 135, 135, 135, 135, 142, 142, 142, 142, 374, 374, 376, 376, 381, 381, 386, 386, 415, 415, 423, 423, 425, 425, 427, 427, 433, 433, 435, 435, 938, 938, 938, 938, 972, 972, 977, 977, 984, 984, 998, 998, 1006, 1006, 1014, 1014], "q = (0, 1/2, 0)": [29, 29, 38, 38, 44, 44, 53, 53, 61, 61, 65, 65, 74, 74, 79, 79, 90, 90, 93, 93, 99, 99, 105, 105, 113, 113, 127, 127, 131, 131, 132, 132, 140, 140, 145, 145, 374, 374, 376, 376, 381, 381, 387, 387, 415, 415, 419, 419, 425, 425, 427, 427, 433, 433, 435, 435, 938, 938, 938, 938, 977, 977, 978, 978, 988, 988, 996, 996, 1004, 1004, 1013, 1013], "q = (1/2, 1/2, 0)": [29, 29, 29, 29, 51, 51, 51, 51, 59, 59, 59, 59, 79, 79, 79, 79, 88, 88, 88, 88, 110, 110, 110, 110, 116, 116, 116, 116, 132, 132, 132, 132, 141, 141, 141, 141, 375, 375, 375, 375, 384, 384, 384, 384, 417, 417, 417, 417, 425, 425, 425, 425, 435, 435, 435, 435, 938, 938, 938, 938, 979, 979, 979, 979, 990, 990, 990, 990, 1010, 1010, 1010, 1010], "q = (1/2, 1/2, 1/2)": [42, 42, 42, 42, 55, 55, 55, 55, 69, 69, 69, 69, 76, 76, 76, 76, 91, 91, 91, 91, 99, 99, 99, 99, 115, 115, 115, 115, 133, 133, 133, 133, 143, 143, 143, 143, 375, 375, 375, 375, 384, 384, 384, 384, 418, 418, 418, 418, 426, 426, 426, 426, 434, 434, 434, 434, 938, 938, 938, 938, 974, 974, 974, 974, 994, 994, 994, 994, 1009, 1009, 1009, 1009]}, "dispersion_cm-1": {"(ζ, 0, 0)": {"ζ = 0": [-22, 0, 0, 0, 30, 31, 38, 45, 53, 58, 63, 63, 69, 71, 73, 78, 78, 80, 87, 89, 96, 105, 110, 112, 112, 113, 118, 121, 121, 122, 127, 129, 137, 142, 152, 179, 375, 377, 377, 380, 380, 382, 382, 387, 414, 417, 419, 424, 426, 428, 428, 431, 432, 433, 438, 438, 938, 939, 939, 940, 962, 963, 976, 978, 978, 979, 989, 990, 995, 1015, 1028, 1033], "ζ = 1/4*": [-19, 15, 20, 23, 30, 33, 45, 48, 54, 54, 56, 61, 66, 73, 74, 76, 78, 80, 92, 93, 93, 101, 105, 107, 111, 112, 118, 123, 124, 124, 128, 130, 134, 140, 160, 177, 376, 377, 377, 379, 380, 381, 383, 387, 414, 416, 420, 424, 425, 427, 429, 431, 432, 433, 437, 438, 938, 939, 939, 940, 962, 963, 976, 978, 978, 979, 986, 993, 996, 1012, 1030, 1033], "ζ = 1/2": [5, 5, 27, 27, 37, 37, 49, 49, 53, 53, 58, 58, 68, 68, 74, 74, 85, 85, 85, 85, 97, 97, 103, 103, 110, 110, 121, 121, 126, 126, 129, 129, 136, 136, 170, 170, 376, 376, 378, 378, 380, 380, 385, 385, 415, 415, 422, 422, 426, 426, 430, 430, 433, 433, 437, 437, 938, 938, 940, 940, 962, 962, 977, 977, 979, 979, 989, 989, 1004, 1004, 1032, 1032]}, "(0, ζ, 0)": {"ζ = 0": [0, 0, 0, 30, 31, 37, 38, 45, 53, 54, 58, 63, 69, 71, 73, 78, 78, 80, 87, 89, 96, 110, 112, 112, 113, 118, 119, 119, 121, 122, 127, 137, 142, 146, 150, 152, 375, 377, 377, 380, 380, 382, 382, 387, 414, 417, 419, 424, 426, 428, 428, 431, 432, 433, 436, 438, 938, 939, 939, 940, 963, 976, 978, 978, 979, 986, 990, 995, 999, 1008, 1015, 1028], "ζ = 1/4*": [19, 28, 32, 35, 41, 41, 42, 45, 59, 62, 62, 66, 72, 73, 75, 81, 88, 88, 90, 92, 96, 97, 98, 112, 118, 121, 121, 122, 123, 128, 129, 135, 140, 146, 146, 147, 374, 375, 376, 379, 381, 381, 383, 388, 416, 417, 418, 421, 422, 427, 429, 429, 432, 434, 436, 436, 938, 938, 939, 939, 969, 975, 978, 980, 984, 986, 992, 997, 1001, 1008, 1009, 1023], "ζ = 1/2": [29, 29, 38, 38, 44, 44, 53, 53, 61, 61, 65, 65, 74, 74, 79, 79, 90, 90, 93, 93, 99, 99, 105, 105, 113, 113, 127, 127, 131, 131, 132, 132, 140, 140, 145, 145, 374, 374, 376, 376, 381, 381, 387, 387, 415, 415, 419, 419, 425, 425, 427, 427, 433, 433, 435, 435, 938, 938, 938, 938, 977, 977, 978, 978, 988, 988, 996, 996, 1004, 1004, 1013, 1013]}, "(0, 0, ζ)": {"ζ = 0": [-22, 0, 0, 0, 30, 31, 38, 45, 53, 54, 58, 63, 71, 73, 73, 78, 78, 80, 87, 89, 96, 105, 110, 112, 113, 115, 118, 119, 121, 124, 127, 129, 142, 150, 152, 166, 375, 377, 377, 380, 380, 382, 382, 387, 414, 417, 420, 424, 426, 428, 428, 431, 432, 433, 436, 438, 938, 939, 940, 940, 962, 963, 976, 978, 979, 986, 990, 995, 999, 1015, 1018, 1029], "ζ = 1/4*": [-3, 19, 23, 26, 32, 38, 42, 44, 48, 51, 65, 67, 73, 74, 76, 79, 83, 85, 86, 88, 95, 99, 103, 103, 112, 112, 121, 123, 126, 127, 128, 131, 140, 147, 151, 160, 375, 376, 378, 379, 379, 381, 384, 387, 416, 418, 420, 422, 427, 428, 428, 430, 432, 434, 435, 437, 938, 940, 940, 940, 963, 964, 975, 977, 979, 986, 989, 990, 1005, 1017, 1018, 1026], "ζ = 1/2": [16, 16, 34, 34, 36, 36, 43, 43, 62, 62, 64, 64, 79, 79, 80, 80, 84, 84, 88, 88, 93, 93, 95, 95, 112, 112, 125, 125, 129, 129, 129, 129, 144, 144, 149, 149, 375, 375, 378, 378, 380, 380, 386, 386, 418, 418, 421, 421, 427, 427, 428, 428, 434, 434, 436, 436, 939, 939, 940, 940, 965, 965, 975, 975, 983, 983, 988, 988, 1014, 1014, 1020, 1020]}}, "density_of_states": {"bin_width_cm-1": 100, "percent_of_modes": [30, 20, 0, 11, 17, 0, 0, 0, 0, 17, 5], "percent_imaginary": 0.1}, "mean_frequency_cm-1": null, "zero_point_energy_meV_per_atom": null, "vibrational_entropy_J_per_K_mol_atoms": null, "isochoric_heat_capacity_J_per_K_mol_atoms": null}, "measured": ["The measured heat capacity is 19.6 J/(K·mol of atoms), at 298.15 K, from a thermochemical table (quoted by the CRC Handbook of Chemistry and Physics, 2000).", "The measured standard entropy is 28.62 J/(K·mol of atoms), at 298.15 K, from a thermochemical table (quoted by the CRC Handbook of Chemistry and Physics, 2000).", "A measured heat capacity is at constant pressure, and so tends to lie above one at constant volume. It also includes any share of the spins and of the conduction electrons.", "A measured entropy includes any share of the spins and of the conduction electrons, and what expansion adds, which a value at a fixed volume leaves out.", "Measured: highest zone-centre phonon 918 cm⁻¹ (Raman)."], "ground_state": {"method": "r²SCAN", "program": "our DFT code", "energy_above_hull_meV_per_atom": 25, "magnetic_order": "none"}, "notes_on_the_results": {"notes": ["There are imaginary modes at 1 of the 8 wavevectors that were calculated. The lowest calculated mode is 22i cm⁻¹ at Γ. It has 70% of its kinetic energy on O and 26% on K. O moves furthest. So the crystal would probably distort at 0 K, unless zero-point motion prevents it. Heat can make such a structure stable, which harmonic phonons can't show.", "The sums over the modes don't count as values, since they need every mode to be real. With every imaginary mode taken as a real one of the same size, the sums over the zone give a mean frequency of 375 cm⁻¹, a zero-point energy of 69.7 meV per atom, and at 298 K an entropy of 28.2 and a heat capacity of 18.4 J/(K·mol of atoms). The lowest gap in the spectrum runs from 179 to 374 cm⁻¹."]}, "run_times": {"this_property": ["Our DFT code, r²SCAN single point (24 atoms, 96 k-points): 42 s on 4 vCPUs (AMD EPYC).", "Our DFT code, r²SCAN single point, 93 runs: from 15 s (24 atoms, 96 k-points) to 72 s (48 atoms, 48 k-points) on 16 vCPUs, summing to 53 min.", "Our DFT code, r²SCAN DFPT permittivity and Born charges with their ground state (24 atoms, 54 k-points, further k-points of its own for the field's response): 21 s on 16 vCPUs (AMD EPYC).", "phonopy, phonon spectrum and thermal properties from given force constants (24 atoms): 4 s on 4 vCPUs (AMD EPYC).", "phonopy, phonon density of states from given force constants (24 atoms): 2 s on 4 vCPUs (AMD EPYC).", "phonopy, phonon dispersion from given force constants (24 atoms): 2 s on 4 vCPUs (AMD EPYC).", "Together these used 14 vCPU-hours."]}}